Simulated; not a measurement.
{"series": "Loss of I from MI2 as a radical, in the gas", "what_changes": "the central atom, M", "about": "These values are gathered from the members' own records, and the series may have further members that aren't given here. A pair of members is compared in the methods that have both. The methods disagree on it if two put it in opposite orders, each by more than any stated margin, and it's otherwise too close to tell if one is within that margin. Signs are counted likewise. A percentage is null where the mean size is within the margin. Agreement between methods doesn't show that they're right.", "quantities": [{"quantity": "the reaction's enthalpy at 298 K, in kJ/mol", "methods_and_checks": [{"for": ["BeI2", "MgI2", "CaI2", "SrI2", "BaI2", "ZnI2", "CdI2", "BI2", "AlI2", "GaI2", "InI2", "CI2", "SiI2", "GeI2", "SnI2", "PbI2", "NI2", "PI2", "AsI2", "SbI2", "BiI2", "SI2", "SeI2", "TeI2"], "about": "Single points, in Gaussian bases, on PBE0-D3(BJ) structures, with shared vibrational and spin–orbit terms. CCSD(T) is in a triple-zeta basis, with MP2's correction to quadruple zeta. A member may never have been made. The check that follows covers only the members that are marked as within it. On 36 measured main-group bond enthalpies (nearly all to H, halogens or alkyls, and none of them to Ga or In), ωB97M-V is off by a mean of 10 kJ/mol (3.1%), and passes the marks that were set beforehand."}, {"for": ["ScI2", "YI2", "LaI2", "TiI2", "ZrI2", "HfI2", "VI2", "NbI2", "TaI2", "CrI2", "MoI2", "WI2", "MnI2", "ReI2", "FeI2", "RuI2", "CoI2", "RhI2", "IrI2", "NiI2", "PdI2", "PtI2", "CuI2"], "about": "Single points, in Gaussian bases, on PBE0-D3(BJ) structures, with shared vibrational and spin–orbit terms. CCSD(T) is in a triple-zeta basis, with MP2's correction to quadruple zeta. A member may never have been made. The check that follows covers only the members that are marked as within it. On 30 measured transition metals' bond enthalpies (nearly all to F, Cl or methyl, and none of them to Zr or Hf), ωB97M-V is off by a mean of 18 kJ/mol (4.8%), and passes the marks that were set beforehand."}], "members": [{"member": "BeI2", "ωB97M-V": 385.4, "PBE0-D3(BJ)": 377.2, "r²SCAN-D4": 372.2, "ωB97M(2)": 382.2, "CCSD(T)": 384.4}, {"member": "MgI2", "ωB97M-V": 321.0, "PBE0-D3(BJ)": 316.7, "r²SCAN-D4": 318.9, "ωB97M(2)": 318.2, "CCSD(T)": 324.4}, {"member": "CaI2", "ωB97M-V": 353.2, "PBE0-D3(BJ)": 349.6, "r²SCAN-D4": 357.6, "ωB97M(2)": 345.3, "CCSD(T)": 349.5}, {"member": "SrI2", "ωB97M-V": 347.8, "PBE0-D3(BJ)": 342.8, "r²SCAN-D4": 349.3, "ωB97M(2)": 342.2, "CCSD(T)": 346.8}, {"member": "BaI2", "ωB97M-V": 361.9, "PBE0-D3(BJ)": 357.8, "r²SCAN-D4": 364.7, "ωB97M(2)": 356.2, "CCSD(T)": 354.8}, {"member": "ScI2", "note": "In ωB97M-V, ScI is a mixture of spins (⟨S²⟩ is 0.50, against 0.00 for a pure singlet), and its energy isn't corrected for that. The methods disagree on the spin of ScI: the triplet is lower in PBE0-D3(BJ) and r²SCAN-D4 and ωB97M(2). Every value is for the singlet. The DFT code warned of ScI2 in CCSD(T) (reference not lowest), so that method's value is less sure.", "ωB97M-V": 344.6, "PBE0-D3(BJ)": 362.2, "r²SCAN-D4": 359.9, "ωB97M(2)": 365.7, "CCSD(T)": 362.0}, {"member": "YI2", "ωB97M-V": 329.1, "PBE0-D3(BJ)": 358.0, "r²SCAN-D4": 357.8, "ωB97M(2)": 347.9, "CCSD(T)": 333.2}, {"member": "LaI2", "note": "In ωB97M-V, LaI is a mixture of spins (⟨S²⟩ is 0.46, against 0.00 for a pure singlet), and its energy isn't corrected for that. The methods disagree on the spin of LaI: the triplet is lower in PBE0-D3(BJ) and r²SCAN-D4. Every value is for the singlet.", "ωB97M-V": 357.2, "PBE0-D3(BJ)": 370.1, "r²SCAN-D4": 369.1, "ωB97M(2)": 367.9, "CCSD(T)": 355.1}, {"member": "TiI2", "note": "It's within the check. ωB97M-V's reaction energy is 27 kJ/mol below CCSD(T)'s 394 (both electronic), so the main value is unsure.", "ωB97M-V": 333.9, "PBE0-D3(BJ)": 339.3, "r²SCAN-D4": 338.0, "ωB97M(2)": 357.6, "CCSD(T)": 361.2}, {"member": "ZrI2", "note": "In ωB97M-V the broken-symmetry singlet (a mixture of spins, with ⟨S²⟩ = 0.89 in ωB97M-V) of ZrI2 is only 8 kJ/mol higher, which is too little to be sure of its spin. ZrI has a degenerate ground state, whose spin–orbit lowering (about 8 kJ/mol to first order) is treated only roughly, and may be missed in part or wholly. Every method shares that error.", "ωB97M-V": 363.6, "PBE0-D3(BJ)": 367.2, "r²SCAN-D4": 364.3, "ωB97M(2)": 386.0, "CCSD(T)": 388.1}, {"member": "HfI2", "note": "In ωB97M-V, HfI2 is a mixture of spins (⟨S²⟩ is 0.33, against 0.00 for a pure singlet), and its energy isn't corrected for that. HfI has a degenerate ground state, whose spin–orbit lowering (about 18 kJ/mol to first order) is treated only roughly, and may be missed in part or wholly. Every method shares that error. Its own record has more doubts.", "ωB97M-V": 362.8, "PBE0-D3(BJ)": 378.4, "r²SCAN-D4": 383.2, "ωB97M(2)": 381.6, "CCSD(T)": 378.1}, {"member": "VI2", "note": "It's within the check. ωB97M-V's reaction energy is 35 kJ/mol below CCSD(T)'s 369 (both electronic), so the main value is unsure. The DFT code warned of VI2 in CCSD(T) (reference not lowest), so that method's value is less sure. CCSD(T) is unsure for VI, whose T1 diagnostic is 0.061.", "ωB97M-V": 301.7, "PBE0-D3(BJ)": 312.3, "r²SCAN-D4": 316.7, "ωB97M(2)": 329.0, "CCSD(T)": 337.2}, {"member": "NbI2", "note": "ωB97M-V's reaction energy is 30 kJ/mol below CCSD(T)'s 388 (both electronic), so the main value is unsure.", "ωB97M-V": 326.7, "PBE0-D3(BJ)": 337.0, "r²SCAN-D4": 336.8, "ωB97M(2)": 356.6, "CCSD(T)": 356.8}, {"member": "TaI2", "note": "It's within the check. In ωB97M-V the broken-symmetry doublet (a mixture of spins, with ⟨S²⟩ = 1.20 in ωB97M-V) of TaI2 is only 8 kJ/mol higher, which is too little to be sure of its spin. TaI has a degenerate ground state, whose spin–orbit lowering (about 34 kJ/mol to first order) is treated only roughly, and may be missed in part or wholly. Every method shares that error. The methods disagree on the spin of TaI: the quintet is lower in PBE0-D3(BJ) and r²SCAN-D4 and ωB97M(2). Every value is for the triplet.", "ωB97M-V": 361.9, "PBE0-D3(BJ)": 397.5, "r²SCAN-D4": 390.4, "ωB97M(2)": 401.3, "CCSD(T)": 386.4}, {"member": "CrI2", "note": "It's within the check. The DFT code warned of CrI2 in CCSD(T) (reference not lowest), so that method's value is less sure.", "ωB97M-V": 219.4, "PBE0-D3(BJ)": 231.2, "r²SCAN-D4": 240.7, "ωB97M(2)": 246.8, "CCSD(T)": 243.7}, {"member": "MoI2", "note": "It's within the check.", "ωB97M-V": 235.0, "PBE0-D3(BJ)": 246.8, "r²SCAN-D4": 250.9, "ωB97M(2)": 254.9, "CCSD(T)": 249.8}, {"member": "WI2", "note": "It's within the check.", "ωB97M-V": 293.7, "PBE0-D3(BJ)": 302.3, "r²SCAN-D4": 303.6, "ωB97M(2)": 313.6, "CCSD(T)": 306.7}, {"member": "MnI2", "note": "It's within the check.", "ωB97M-V": 311.3, "PBE0-D3(BJ)": 310.4, "r²SCAN-D4": 309.1, "ωB97M(2)": 311.4, "CCSD(T)": 310.7}, {"member": "ReI2", "note": "It's within the check. In ωB97M-V the quintet of ReI is only 2 kJ/mol higher, which is too little to be sure of its spin.", "ωB97M-V": 316.9, "PBE0-D3(BJ)": 329.1, "r²SCAN-D4": 327.3, "ωB97M(2)": 327.1, "CCSD(T)": 319.8}, {"member": "FeI2", "note": "It's within the check. ωB97M-V's reaction energy is 54 kJ/mol below CCSD(T)'s 389 (both electronic), so the main value is unsure. The methods disagree on the spin of FeI: the sextet is lower in PBE0-D3(BJ). Every value is for the quartet. CCSD(T) is unsure for FeI, whose T1 diagnostic is 0.091.", "ωB97M-V": 301.5, "PBE0-D3(BJ)": 332.1, "r²SCAN-D4": 329.9, "ωB97M(2)": 319.7, "CCSD(T)": 355.1}, {"member": "RuI2", "note": "ωB97M-V's reaction energy is 34 kJ/mol below CCSD(T)'s 304 (both electronic), so the main value is unsure. RuI2 has a degenerate ground state, whose spin–orbit lowering (about 12 kJ/mol to first order) is treated only roughly, and may be missed in part or wholly. Every method shares that error. RuI has a degenerate ground state, whose spin–orbit lowering (about 19 kJ/mol to first order) is treated only roughly, and may be missed in part or wholly. Every method shares that error. The DFT code warned of RuI in CCSD(T) (reference not lowest), so that method's value is less sure.", "ωB97M-V": 235.9, "PBE0-D3(BJ)": 270.6, "r²SCAN-D4": 287.4, "ωB97M(2)": 266.2, "CCSD(T)": 270.1}, {"member": "CoI2", "note": "It's within the check. ωB97M-V's reaction energy is 37 kJ/mol below CCSD(T)'s 333 (both electronic), so the main value is unsure. CoI2 has a degenerate ground state, whose spin–orbit lowering (about 6 kJ/mol to first order) is treated only roughly, and may be missed in part or wholly. Every method shares that error. CoI has a degenerate ground state, whose spin–orbit lowering (about 9 kJ/mol to first order) is treated only roughly, and may be missed in part or wholly. Every method shares that error. CCSD(T) is unsure for CoI, whose T1 diagnostic is 0.042.", "ωB97M-V": 261.8, "PBE0-D3(BJ)": 285.6, "r²SCAN-D4": 294.9, "ωB97M(2)": 275.4, "CCSD(T)": 298.7}, {"member": "RhI2", "note": "ωB97M-V's reaction energy is 27 kJ/mol below CCSD(T)'s 216 (both electronic), so the main value is unsure. In ωB97M-V the doublet of RhI2 is only 4 kJ/mol higher, which is too little to be sure of its spin. RhI has a degenerate ground state, whose spin–orbit lowering (about 14 kJ/mol to first order) is treated only roughly, and may be missed in part or wholly. Every method shares that error. CCSD(T) is unsure for RhI2, whose T1 diagnostic is 0.044. The DFT code warned of RhI2 in CCSD(T) (reference not lowest), so that method's value is less sure. Its own record has more doubts.", "ωB97M-V": 163.4, "PBE0-D3(BJ)": 198.4, "r²SCAN-D4": 226.0, "ωB97M(2)": 193.9, "CCSD(T)": 190.3}, {"member": "IrI2", "note": "IrI2 has a degenerate ground state, whose spin–orbit lowering (about 44 kJ/mol to first order) is treated only roughly, and may be missed in part or wholly. Every method shares that error. IrI has a degenerate ground state, whose spin–orbit lowering (about 65 kJ/mol to first order) is treated only roughly, and may be missed in part or wholly. Every method shares that error.", "ωB97M-V": 259.1, "PBE0-D3(BJ)": 286.8, "r²SCAN-D4": 300.2, "ωB97M(2)": 282.5, "CCSD(T)": 277.1}, {"member": "NiI2", "note": "It's within the check. ωB97M-V's reaction energy is 29 kJ/mol below CCSD(T)'s 275 (both electronic), so the main value is unsure. NiI has a degenerate ground state, whose spin–orbit lowering (about 7 kJ/mol to first order) is treated only roughly, and may be missed in part or wholly. Every method shares that error. The DFT code warned of NiI2 in CCSD(T) (reference not lowest), so that method's value is less sure.", "ωB97M-V": 210.0, "PBE0-D3(BJ)": 240.3, "r²SCAN-D4": 284.7, "ωB97M(2)": 221.6, "CCSD(T)": 239.3}, {"member": "PdI2", "note": "ωB97M-V's reaction energy is 44 kJ/mol below CCSD(T)'s 215 (both electronic), so the main value is unsure.", "ωB97M-V": 138.5, "PBE0-D3(BJ)": 168.1, "r²SCAN-D4": 191.8, "ωB97M(2)": 174.3, "CCSD(T)": 182.5}, {"member": "PtI2", "note": "PtI2 has a degenerate ground state, whose spin–orbit lowering (about 18 kJ/mol to first order) is treated only roughly, and may be missed in part or wholly. Every method shares that error. PtI has a degenerate ground state, whose spin–orbit lowering (about 27 kJ/mol to first order) is treated only roughly, and may be missed in part or wholly. Every method shares that error. CCSD(T) is unsure for PtI2, whose T1 diagnostic is 0.041. The DFT code warned of PtI2 in CCSD(T) (reference not lowest), so that method's value is less sure. The DFT code warned of PtI in CCSD(T) (reference not lowest), so that method's value is less sure. Its own record has more doubts.", "ωB97M-V": 206.2, "PBE0-D3(BJ)": 245.4, "r²SCAN-D4": 271.3, "ωB97M(2)": 237.0, "CCSD(T)": 230.7}, {"member": "CuI2", "note": "It's within the check. CuI2 has a degenerate ground state, whose spin–orbit lowering (about 21 kJ/mol to first order) is treated only roughly, and may be missed in part or wholly. Every method shares that error. CCSD(T) is unsure for CuI2, whose T1 diagnostic is 0.060. The DFT code warned of CuI2 in CCSD(T) (reference not lowest), so that method's value is less sure.", "ωB97M-V": 138.0, "PBE0-D3(BJ)": 178.5, "r²SCAN-D4": 221.3, "ωB97M(2)": 163.2, "CCSD(T)": 145.8}, {"member": "ZnI2", "note": "It's within the check.", "ωB97M-V": 298.9, "PBE0-D3(BJ)": 303.1, "r²SCAN-D4": 303.1, "ωB97M(2)": 313.5, "CCSD(T)": 314.7}, {"member": "CdI2", "note": "It's within the check.", "ωB97M-V": 275.8, "PBE0-D3(BJ)": 275.7, "r²SCAN-D4": 272.5, "ωB97M(2)": 283.0, "CCSD(T)": 276.8}, {"member": "BI2", "ωB97M-V": 189.7, "PBE0-D3(BJ)": 236.4, "r²SCAN-D4": 242.9, "ωB97M(2)": 209.5, "CCSD(T)": 196.1}, {"member": "AlI2", "ωB97M-V": 137.2, "PBE0-D3(BJ)": 176.3, "r²SCAN-D4": 190.1, "ωB97M(2)": 152.0, "CCSD(T)": 156.4}, {"member": "GaI2", "ωB97M-V": 86.3, "PBE0-D3(BJ)": 112.2, "r²SCAN-D4": 120.2, "ωB97M(2)": 97.2, "CCSD(T)": 89.3}, {"member": "InI2", "ωB97M-V": 88.5, "PBE0-D3(BJ)": 107.3, "r²SCAN-D4": 113.9, "ωB97M(2)": 94.9, "CCSD(T)": 85.9}, {"member": "CI2", "note": "It's within the check. The DFT code warned of CI2 in r²SCAN-D4 (unstable start), so that method's value is less sure.", "ωB97M-V": 184.0, "PBE0-D3(BJ)": 202.5, "r²SCAN-D4": 202.8, "ωB97M(2)": 197.8, "CCSD(T)": 195.5}, {"member": "SiI2", "note": "It's within the check.", "ωB97M-V": 265.2, "PBE0-D3(BJ)": 272.4, "r²SCAN-D4": 270.0, "ωB97M(2)": 273.3, "CCSD(T)": 266.1}, {"member": "GeI2", "note": "It's within the check. GeI has a degenerate ground state, whose spin–orbit lowering (about 9 kJ/mol to first order) is treated only roughly, and may be missed in part or wholly. Every method shares that error.", "ωB97M-V": 240.2, "PBE0-D3(BJ)": 260.2, "r²SCAN-D4": 259.2, "ωB97M(2)": 255.9, "CCSD(T)": 251.8}, {"member": "SnI2", "note": "It's within the check. SnI has a degenerate ground state, whose spin–orbit lowering (about 15 kJ/mol to first order) is treated only roughly, and may be missed in part or wholly. Every method shares that error.", "ωB97M-V": 237.9, "PBE0-D3(BJ)": 256.8, "r²SCAN-D4": 255.4, "ωB97M(2)": 253.5, "CCSD(T)": 250.0}, {"member": "PbI2", "note": "It's within the check. PbI has a degenerate ground state, whose spin–orbit lowering (about 41 kJ/mol to first order) is treated only roughly, and may be missed in part or wholly. Every method shares that error.", "ωB97M-V": 200.6, "PBE0-D3(BJ)": 221.1, "r²SCAN-D4": 220.3, "ωB97M(2)": 216.1, "CCSD(T)": 214.3}, {"member": "NI2", "ωB97M-V": 114.2, "PBE0-D3(BJ)": 128.0, "r²SCAN-D4": 125.5, "ωB97M(2)": 126.6, "CCSD(T)": 124.0}, {"member": "PI2", "note": "It's within the check.", "ωB97M-V": 189.1, "PBE0-D3(BJ)": 204.1, "r²SCAN-D4": 200.6, "ωB97M(2)": 194.0, "CCSD(T)": 189.6}, {"member": "AsI2", "note": "It's within the check.", "ωB97M-V": 178.5, "PBE0-D3(BJ)": 199.9, "r²SCAN-D4": 197.6, "ωB97M(2)": 191.4, "CCSD(T)": 185.1}, {"member": "SbI2", "note": "It's within the check.", "ωB97M-V": 186.1, "PBE0-D3(BJ)": 205.6, "r²SCAN-D4": 201.9, "ωB97M(2)": 198.6, "CCSD(T)": 192.0}, {"member": "BiI2", "note": "BiI has a degenerate ground state, whose spin–orbit lowering (about 34 kJ/mol to first order) is treated only roughly, and may be missed in part or wholly. Every method shares that error.", "ωB97M-V": 144.0, "PBE0-D3(BJ)": 163.9, "r²SCAN-D4": 160.0, "ωB97M(2)": 156.5, "CCSD(T)": 151.3}, {"member": "SI2", "note": "SI has a degenerate ground state, whose spin–orbit lowering (about 9 kJ/mol to first order) is treated only roughly, and may be missed in part or wholly. Every method shares that error.", "ωB97M-V": 144.3, "PBE0-D3(BJ)": 153.6, "r²SCAN-D4": 147.3, "ωB97M(2)": 152.3, "CCSD(T)": 148.6}, {"member": "SeI2", "note": "It's within the check. SeI has a degenerate ground state, whose spin–orbit lowering (about 15 kJ/mol to first order) is treated only roughly, and may be missed in part or wholly. Every method shares that error.", "ωB97M-V": 132.6, "PBE0-D3(BJ)": 150.4, "r²SCAN-D4": 144.9, "ωB97M(2)": 147.0, "CCSD(T)": 143.3}, {"member": "TeI2", "note": "It's within the check. TeI has a degenerate ground state, whose spin–orbit lowering (about 25 kJ/mol to first order) is treated only roughly, and may be missed in part or wholly. Every method shares that error.", "ωB97M-V": 133.5, "PBE0-D3(BJ)": 153.5, "r²SCAN-D4": 147.0, "ωB97M(2)": 149.2, "CCSD(T)": 145.5}], "agreement": {"margin": 4.0, "all methods": {"on_each_member's_sign": {"agree": 47, "disagree": 0}, "on_each_pair's_order": {"agree": 958, "disagree": 68, "too_close_to_tell": 55}}, "PBE0-D3(BJ) against ωB97M-V": {"on_each_member's_sign": {"agree": 47, "disagree": 0}, "on_each_pair's_order": {"agree": 1010, "disagree": 24, "too_close_to_tell": 47}, "mean_difference": 17.2, "mean_absolute_difference_as_percent_of_the_mean_size": 7.4, "mean_absolute_difference_in_changes_between_members_as_percent_of_their_mean_size": 15.3}, "r²SCAN-D4 against ωB97M-V": {"on_each_member's_sign": {"agree": 47, "disagree": 0}, "on_each_pair's_order": {"agree": 989, "disagree": 42, "too_close_to_tell": 50}, "mean_difference": 21.8, "mean_absolute_difference_as_percent_of_the_mean_size": 9.2, "mean_absolute_difference_in_changes_between_members_as_percent_of_their_mean_size": 23.1}, "ωB97M(2) against ωB97M-V": {"on_each_member's_sign": {"agree": 47, "disagree": 0}, "on_each_pair's_order": {"agree": 1010, "disagree": 19, "too_close_to_tell": 52}, "mean_difference": 15.3, "mean_absolute_difference_as_percent_of_the_mean_size": 6.7, "mean_absolute_difference_in_changes_between_members_as_percent_of_their_mean_size": 12.1}, "CCSD(T) against ωB97M-V": {"on_each_member's_sign": {"agree": 47, "disagree": 0}, "on_each_pair's_order": {"agree": 1000, "disagree": 27, "too_close_to_tell": 54}, "mean_difference": 13.8, "mean_absolute_difference_as_percent_of_the_mean_size": 5.9, "mean_absolute_difference_in_changes_between_members_as_percent_of_their_mean_size": 15.1}}}, {"quantity": "the length of the bond that breaks, in Å", "methods_and_checks": ["Relaxed in PBE0-D3(BJ), in the DFT code. On 33 measured gas-phase bond lengths, PBE0-D3(BJ) is off by a mean of 0.009 Å (0.5%), and passes the marks that were set beforehand."], "members": [{"member": "BeI2", "PBE0-D3(BJ)": 2.159}, {"member": "MgI2", "PBE0-D3(BJ)": 2.528}, {"member": "CaI2", "PBE0-D3(BJ)": 2.82}, {"member": "SrI2", "PBE0-D3(BJ)": 2.984}, {"member": "BaI2", "PBE0-D3(BJ)": 3.11}, {"member": "ScI2", "PBE0-D3(BJ)": 2.669}, {"member": "YI2", "PBE0-D3(BJ)": 2.793}, {"member": "LaI2", "PBE0-D3(BJ)": 2.929}, {"member": "TiI2", "PBE0-D3(BJ)": 2.597}, {"member": "ZrI2", "PBE0-D3(BJ)": 2.711}, {"member": "HfI2", "PBE0-D3(BJ)": 2.672}, {"member": "VI2", "PBE0-D3(BJ)": 2.552}, {"member": "NbI2", "PBE0-D3(BJ)": 2.644}, {"member": "TaI2", "PBE0-D3(BJ)": 2.628}, {"member": "CrI2", "PBE0-D3(BJ)": 2.521}, {"member": "MoI2", "PBE0-D3(BJ)": 2.604}, {"member": "WI2", "PBE0-D3(BJ)": 2.596}, {"member": "MnI2", "PBE0-D3(BJ)": 2.519}, {"member": "ReI2", "PBE0-D3(BJ)": 2.604}, {"member": "FeI2", "PBE0-D3(BJ)": 2.472}, {"member": "RuI2", "PBE0-D3(BJ)": 2.556}, {"member": "CoI2", "PBE0-D3(BJ)": 2.408}, {"member": "RhI2", "PBE0-D3(BJ)": 2.517}, {"member": "IrI2", "PBE0-D3(BJ)": 2.481}, {"member": "NiI2", "PBE0-D3(BJ)": 2.38}, {"member": "PdI2", "PBE0-D3(BJ)": 2.46}, {"member": "PtI2", "PBE0-D3(BJ)": 2.443}, {"member": "CuI2", "PBE0-D3(BJ)": 2.361}, {"member": "ZnI2", "PBE0-D3(BJ)": 2.396}, {"member": "CdI2", "PBE0-D3(BJ)": 2.579}, {"member": "BI2", "PBE0-D3(BJ)": 2.087}, {"member": "AlI2", "PBE0-D3(BJ)": 2.493}, {"member": "GaI2", "PBE0-D3(BJ)": 2.529}, {"member": "InI2", "PBE0-D3(BJ)": 2.712}, {"member": "CI2", "PBE0-D3(BJ)": 2.073}, {"member": "SiI2", "PBE0-D3(BJ)": 2.475}, {"member": "GeI2", "PBE0-D3(BJ)": 2.554}, {"member": "SnI2", "PBE0-D3(BJ)": 2.729}, {"member": "PbI2", "PBE0-D3(BJ)": 2.804}, {"member": "NI2", "PBE0-D3(BJ)": 2.02}, {"member": "PI2", "PBE0-D3(BJ)": 2.412}, {"member": "AsI2", "PBE0-D3(BJ)": 2.52}, {"member": "SbI2", "PBE0-D3(BJ)": 2.699}, {"member": "BiI2", "PBE0-D3(BJ)": 2.78}, {"member": "SI2", "PBE0-D3(BJ)": 2.373}, {"member": "SeI2", "PBE0-D3(BJ)": 2.501}, {"member": "TeI2", "PBE0-D3(BJ)": 2.681}]}]}